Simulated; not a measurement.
{"fragment": "AlCl3", "formula": "AlCl3", "face": "RuAl(110)", "about": "Part of a network of reactions for the thermal atomic layer deposition of RuAl on itself. The slab was cut from the crystal at rev-vdW-DF2's lattice (a = 2.993 Å), and is 6.3 Å thick, with its lowest 50% of atoms held and Al and Ru outermost. In rev-vdW-DF2 its surface energy is 42% above that of the lowest face that was tried, (100), at chemical potentials midway between those of the film's equilibria with its two neighbouring solids. In rev-vdW-DF2's tests of this slab with Cl, CO and an adatom, a finer k-mesh than the energies' moved an energy of adsorption by up to 0.007 eV (0.4%), a wider cell (where the site was the same) by 0.01 eV (0.6%), and more held layers by 0.05 eV (2.7%), where the percentages are of those energies' mean size. The clean slab has no moment in rev-vdW-DF2, but r²SCAN+rVV10 has a magnetic state that is 1 meV an atom lower, which isn't used.", "method": "Plane-wave PAW DFT. rev-vdW-DF2 made the structures and vibrations, from starts that learned potentials proposed, and r²SCAN+rVV10, optB88-vdW and RPBE are single points on those structures. optB88-vdW is close kin to rev-vdW-DF2, so their agreement shows little, and RPBE has no dispersion, so it binds large fragments too weakly. A star marks what is adsorbed. Each fragment is alone in its cell on a clean face, where a film that grows is crowded and rough. Energies are electronic, with no zero-point energy unless they say so. The slab is Al32Ru32, with its lowest 32 atoms held, in a cell of 1.01 nm² by 22.5 Å, with a dipole correction. Its k-mesh is 2×2 shifted for structures and 3×3 for energies, which are extrapolated from a Gaussian smearing of 0.2 eV. Each energy had a search for lower electronic states. rev-vdW-DF2's also tested for a magnet, and the other methods have spin only where it found one. Free molecules and solids were relaxed in rev-vdW-DF2 too, in cells and meshes of their own, and each method has one cutoff for them and the slab. Atoms count as bonded within 1.22 times the sum of their covalent radii plus 0.1 Å, and hollows of different stacking aren't told apart. Wavenumbers are with the slab held still, so by the reduced mass the stretch of a bond to one of its atoms is too low, by up to about half where that atom is much the lighter.", "search": "The learned potential PET-MAD relaxed 112 starts, which were made by bringing the free molecule down onto the face, and as that could put its centre on the slab, 48 more that were docked. It then tried 64 changes to the lowest. Another learned potential relaxed 144 more starts. DFT relaxed 3 of the proposed structures.", "known_errors": ["Against 9 binding energies of H, O and small molecules on Ru, Rh and Ir, derived from measurements, the mean absolute error was 0.33 eV (29% of the mean size) in rev-vdW-DF2, 0.49 (43%) in r²SCAN+rVV10, 0.33 (29%) in optB88-vdW and 0.29 (25%) in RPBE. In rev-vdW-DF2, all of them were too strong. RPBE's error is mostly that of NH₃ and two alkanes, which it binds too weakly or not at all. In rev-vdW-DF2, 7 differences between them of over 0.2 eV (0.61 on average) were 25% off, and 100% had the right sign. So rev-vdW-DF2 missed our pass mark (0.2 eV and 25%, with differences under 50% off and 85% right in sign). Trends between faces are barely tested. No measured case had a halogen, a precursor or a large ligand, or was on Mo or a compound.", "In all 26 whole reactions that were checked against tabulated enthalpies (of metal halides, carbonyls and RuO₄), all four methods put the way from the gaseous precursor to the film too far uphill, by a mean 1.6 to 1.9 eV a molecule (47% to 57% of the mean size). Their spread doesn't show this error, and how it's shared among the steps is unknown.", "A random 75 early fragments were searched again, about three times as hard and from another seed. In rev-vdW-DF2 that found a state over 0.1 eV lower (3% of a mean formation energy) in 6 of them, by at most 0.8 eV. The larger ones among them had had about 50 to 65 starts on PET-MAD, where later ones have 112."], "first_starts_that_became_something_else_on_PET-MAD": {"AlCl2* + Cl*": 20, "AlCl* + 2 Cl*": 4}, "adsorption_energy_eV": {"reaction": "AlCl3(g) → AlCl3*", "rev-vdW-DF2": -2.3, "r²SCAN+rVV10": -2.6, "optB88-vdW": -2.28, "RPBE": -1.22, "range": "1.38 eV, 66% of their mean size (0.32 eV without RPBE)", "signs": "agree"}, "formation_energy_eV": {"reaction": "Al(solid) + 3 HCl(g) → AlCl3* + 1.5 H2(g)", "rev-vdW-DF2": -5.3, "r²SCAN+rVV10": -5.72, "optB88-vdW": -5.56, "RPBE": -4.11, "range": "1.61 eV, 31% of their mean size (0.42 eV without RPBE)", "signs": "agree"}, "desorption": {"about": "Whole, by detailed balance with an ideal gas, assuming that every collision sticks with no barrier, on 15 sites a nm². It may react sooner. The adsorbate's atoms vibrate harmonically on a rigid slab, with imaginary modes and those under 50 cm⁻¹ raised to that, which understates the entropy of what is loosely bound.", "°C": [200, 300, 400], "rev-vdW-DF2_zero_point_change_on_adsorbing_eV": 0.01, "free_energy_of_adsorption_at_10_Pa_eV": {"rev-vdW-DF2": [-1.05, -0.8, -0.56], "r²SCAN+rVV10": [-1.35, -1.1, -0.86], "optB88-vdW": [-1.03, -0.78, -0.54], "RPBE": [0.03, 0.28, 0.52]}, "log10_rate_constant_per_s": {"rev-vdW-DF2": [-7.3, -3.2, -0.4], "r²SCAN+rVV10": [-10.5, -5.9, -2.7], "optB88-vdW": [-7.1, -3.1, -0.3], "RPBE": [4.2, 6.3, 7.7], "range": [14.7, 12.2, 10.4], "range_without_RPBE": [3.4, 2.8, 2.4]}}, "in_rev-vdW-DF2": {"bonded": "Al to 1 Al and 2 Ru; Cl to 1 Ru (×2)", "bonds_to_the_slab_Å": {"Al1–Ru(s)": [2.61, 2.61], "Al1–Al(s)": [2.69], "Cl3–Ru(s)": [2.62], "Cl4–Ru(s)": [2.62]}, "own_bonds_Å": {"Al1–Cl2": 2.17, "Al1–Cl3": 2.2, "Al1–Cl4": 2.2}, "bader_charge_e": -0.16, "bader_charges_e": {"Al1": 2.05, "Cl2": -0.79, "Cl3": -0.71, "Cl4": -0.71}, "work_function_eV": {"clean": 4.91, "with_it": 5.26}, "d_band_centre_of_the_bonded_atoms_when_clean_eV": -0.83, "largest_move_of_a_slab_atom_Å": 0.17, "wavenumbers_cm-1": "39 43 60 82 114 122 139 152 235 345 447 455", "structure_Å": "Al1 0.00 0.00 2.12; Cl2 1.62 -1.15 2.99; Cl3 0.22 2.12 2.68; Cl4 -1.92 -0.91 2.69; Al(s) 1.22 -0.87 -0.11; Ru(s) -1.40 -0.94 0.12; Ru(s) 0.41 1.63 0.12"}, "run_times": ["a search for a fragment's poses with the learned potential PET-MAD (68 atoms): 628 s on 16 vCPUs (Intel Xeon).", "relaxations with a learned potential, and not DFT (68 atoms): 33 s on one shared H100.", "rev-vdW-DF2 relaxation of a slab, 4 runs (64 to 68 atoms): 22 to 148 s each on 16 vCPUs (AMD EPYC, Intel Xeon).", "rev-vdW-DF2 single point on a slab, with a search for lower electronic states, 3 runs (64 to 68 atoms): 40 to 566 s each on 16 vCPUs (AMD EPYC, Intel Xeon).", "r²SCAN+rVV10 single point on a slab, with a search for lower electronic states, 2 runs (64 to 68 atoms): 60 to 95 s each on 16 vCPUs (AMD EPYC).", "optB88-vdW single point on a slab, with a search for lower electronic states, 2 runs (64 to 68 atoms): 41 to 61 s each on 16 vCPUs (AMD EPYC, Intel Xeon).", "RPBE single point on a slab, with a search for lower electronic states, 2 runs (64 to 68 atoms): 19 to 22 s each on 16 vCPUs (AMD EPYC, Intel Xeon).", "rev-vdW-DF2 force constants of an adsorbate by finite differences in the DFT code (68 atoms): 404 s on 16 vCPUs (Intel Xeon)."]}